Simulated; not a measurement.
{"material": "Al0.75Sc0.25N with Ga on 16.7% of the cation sites, as a (0001) film at +1% biaxial strain", "series": ["Al0.75Sc0.25N with 8 X on cation sites, in a cell of 48 formula units, as a film at +1% strain: the element X changes", "Al0.75Sc0.25N with n Ga on cation sites, in a cell of 48 formula units, as a film at +1% strain: the number n changes", "Al0.75Sc0.25N with 8 Ga on cation sites, in a cell of 48 formula units, as a film: the strain changes"], "method": "Plane-wave PAW DFT in our DFT code, with static nuclei, in a neutral periodic cell of 48 formula units, Al28Sc12Ga8N48. Structures were searched with the learned potential PET-MAD, which also proposed the steps, and relaxed on r²SCAN+rVV10's forces at the k-point (¼, ¼, ¼). Values in r²SCAN, PBEsol and LDA are each relaxed again in that functional, on its own lattice, and HSE06's are single points on the r²SCAN+rVV10 structures. Energies, gaps and charges are taken on four k-points that include Γ, after a search for lower electronic states, which also tries spin in the main method, and in the others if the gap is narrow. A gap is between the last filled and the first empty level there, a defect's included. The smooth cutoff is centred at 570 eV, or 510 eV in HSE06. The film is a bulk cell with no surfaces, whose plane is held at this strain from the same composition's stress-free wurtzite phase (positive is tensile). Its height is free. The cations are in one fixed quasi-random arrangement. Coordinations are Hoppe's effective ones, with their weighted bond lengths. The dopants' and vacancies' sites aren't searched again in the reversed state, so it can differ in energy. Uniform reversal is a climbing elastic band on which the columns of atoms along c are held in step. The atoms are otherwise free. A barrier is its top over the starting state. That top wasn't tested for a second unstable direction, so a lower way may lie beside it. The polarisation is half the charge that a reversal moves along c, by Berry phases. Those phases, and the images' and the reversed state's energies, are at (¼, ¼, ¼). The steepest slope is the field along c at which the band's own path would run downhill throughout. Nothing is relaxed in a field, so it only estimates the intrinsic coercive field. Real films switch by nuclei and moving walls, at lower fields. The free path holds no atoms, and its barrier depends on the cell's size. It was searched with PET-MAD, on which its way between the saddles rests. The other methods have only the saddle that is highest in the main one.", "known_errors": ["The checks against measurements give mean differences, for r²SCAN+rVV10 unless another method is named. Our marks were set beforehand. A value's is in brackets, and changes between compositions or stresses have to be within 50% of their size, with 80% going the right way.", "The polarisation, against the remanent one of AlScN, AlBN, AlYN, AlGdN, GaScN and ZnMgO films: 7% off on 15 values (mark 10%); the changes are 37% off; 6 of 6 go the right way. This met our marks.", "The steepest slope of a uniform reversal's energy against its polarisation, in stress-free cells, against alloy films' coercive fields: 4.0 times as large on 9 values (mark 50%). This missed our marks. In clamped AlScN it's 6 times. Films switch by nuclei and moving walls.", "That slope's relative changes, against those of coercive fields: the changes are 39% off; 12 of 14 go the right way. This met our marks.", "Barriers have no measured values. Other dopants weren't checked, nor the effects of vacancies.", "VASP's r²SCAN+rVV10 differs by 1% on 6 barriers (of 228 meV per formula unit on average).", "In undoped crystals, on 24 barriers (of 409 meV per formula unit on average), the differences from the RPA are 3% for r²SCAN+rVV10, 4% for r²SCAN, 8% for PBEsol, 4% for LDA and 2% for HSE06.", "The free path is searched twice, the second time harder, and the lower sound one is kept. ", "Our DFT code warns that the Berry phases' mesh is coarse, but 2×2×4 k-points changed 7 polarisations by 0.2% at most.", "Another quasi-random arrangement of the dopants changed 12 uniform barriers by 4% on average, and 19 meV per formula unit at most."], "starting_state": {"r²SCAN+rVV10": {"a_A": 3.26, "c_A": 5.002, "c_over_a": 1.534, "mean_u": 0.3929, "least_and_most_buckling_of_a_column_A": [0.33, 0.62], "volume_per_cation_site_A3": 23.01, "by_element": {"Al": {"coordination": 4.0, "bond_A": 1.909, "bader_charge_e": 2.49}, "Ga": {"coordination": 4.0, "bond_A": 1.964, "bader_charge_e": 1.64}, "Sc": {"coordination": 4.0, "bond_A": 2.084, "bader_charge_e": 1.89}, "N": {"coordination": 3.8, "bond_A": 1.947, "bader_charge_e": -2.2}}, "mean_stress_in_the_plane_GPa": 3.3}, "gap_eV": {"r²SCAN+rVV10": 3.73, "HSE06": 4.6}}, "uniform_reversal": {"by the layered hexagonal structure": {"motion": "Each buckled layer flattens, and buckles the other way.", "barrier_meV_per_formula_unit": {"r²SCAN+rVV10": 265.8, "r²SCAN": 274.5, "PBEsol": 229.4, "LDA": 228.9, "HSE06": 267.1}, "polarisation_uC_per_cm2": {"r²SCAN+rVV10": 113.3, "r²SCAN": 113.7, "PBEsol": 112.3, "LDA": 113.4}, "steepest_slope_as_a_field_there_and_back_MV_per_cm": {"r²SCAN+rVV10": [25.0, 24.4], "r²SCAN": [25.6, 25.0], "PBEsol": [21.9, 21.5], "LDA": [22.4, 22.0]}, "reversed_state's_energy_meV_per_formula_unit": {"r²SCAN+rVV10": 4.7, "r²SCAN": 4.6, "PBEsol": 4.0, "LDA": 4.2}, "r²SCAN+rVV10": {"anions'_mean_travel_against_the_cations_A": 1.073, "effective_charge_of_an_anion_over_that_travel_e": -3.04, "images": {"charge_switched_uC_per_cm2": [0.0, 7.5, 18.2, 33.1, 53.5, 81.6, 113.5, 144.9, 173.5, 194.5, 208.7, 219.2, 226.7], "energy_meV_per_formula_unit": [0.0, 12.3, 47.8, 101.1, 167.3, 235.9, 265.5, 237.2, 167.8, 99.9, 50.1, 16.4, 4.7], "largest_force_left_eV_per_A": 0.03}}, "top": {"r²SCAN+rVV10": {"a_A": 3.26, "c_A": 4.507, "c_over_a": 1.383, "mean_u": 0.5004, "least_and_most_buckling_of_a_column_A": [-0.01, 0.0], "volume_per_cation_site_A3": 20.74, "by_element": {"Al": {"coordination": 3.6, "bond_A": 1.868, "bader_charge_e": 2.52}, "Ga": {"coordination": 3.5, "bond_A": 1.893, "bader_charge_e": 1.71}, "Sc": {"coordination": 4.4, "bond_A": 2.054, "bader_charge_e": 1.86}, "N": {"coordination": 3.6, "bond_A": 1.909, "bader_charge_e": -2.22}}, "mean_stress_in_the_plane_GPa": -20.6}, "gap_eV": {"r²SCAN+rVV10": 2.2, "HSE06": 3.0}}}}, "lowest_free_path_found": {"search": "PET-MAD relaxed 10 paths, towards 1 reversed state. The one that was kept, by its r²SCAN+rVV10 top, began as the route by the layered hexagonal structure, taken by single columns. It has 19 high summits in PET-MAD, of which r²SCAN+rVV10 refined 2.", "barrier_meV_per_formula_unit": {"r²SCAN+rVV10": 77.5, "r²SCAN": 74.9, "PBEsol": 73.9, "LDA": 76.5, "HSE06": 74.0}, "r²SCAN+rVV10": {"barrier_eV_per_cell": 3.72, "barrier_over_the_lowest_uniform_one": 0.29, "columns_at_the_top": {"under a fifth of the way": 15, "on their way": 1, "over four fifths of the way": 8}}, "top": {"r²SCAN+rVV10": {"a_A": 3.26, "c_A": 5.029, "c_over_a": 1.543, "mean_u": 0.4699, "least_and_most_buckling_of_a_column_A": [-0.6, 0.64], "volume_per_cation_site_A3": 23.14, "by_element": {"Al": {"coordination": 3.9, "bond_A": 1.9, "bader_charge_e": 2.5}, "Ga": {"coordination": 4.0, "bond_A": 1.952, "bader_charge_e": 1.66}, "Sc": {"coordination": 4.0, "bond_A": 2.083, "bader_charge_e": 1.9}, "N": {"coordination": 3.8, "bond_A": 1.938, "bader_charge_e": -2.21}}, "mean_stress_in_the_plane_GPa": 1.0}, "gap_eV": {"r²SCAN+rVV10": 3.28, "HSE06": 4.15}}}, "changes": {"from": "Al0.75Sc0.25N with Ga on 16.7% of the cation sites, as a (0001) film at 0% biaxial strain", "the barrier to uniform reversal by the layered hexagonal structure, in meV per formula unit": {"r²SCAN+rVV10": -65.7, "r²SCAN": -64.5, "PBEsol": -63.7, "LDA": -66.3, "HSE06": -64.7, "methods_agree_on_the_sign": "yes"}, "the barrier on the lowest free path found, in meV per formula unit": {"r²SCAN+rVV10": -3.5, "r²SCAN": -2.1, "PBEsol": -4.0, "LDA": -4.8, "HSE06": -1.8, "methods_agree_on_the_sign": "too close to tell"}, "the polarisation that reverses by the layered hexagonal structure, in μC/cm²": {"r²SCAN+rVV10": -5.9, "r²SCAN": -5.6, "PBEsol": -6.1, "LDA": -6.4, "methods_agree_on_the_sign": "yes"}}, "r²SCAN+rVV10_structure_at_the_top_by_the_layered_hexagonal_structure": {"cell_A": [[9.78, 0.0, 0.0], [0.0, 11.292, 0.0], [0.0, 0.0, 9.014]], "fractional_positions": {"Al": "0.9969 0.0070 0.9736; 0.1566 0.2540 0.9760; 0.9991 0.1644 0.2231; 0.1646 0.4129 0.2208; 0.9972 0.0016 0.4725; 0.9923 0.1665 0.7234; 0.9992 0.4984 0.9734; 0.1617 0.9228 0.2244; 0.9947 0.5008 0.4715; 0.1602 0.7525 0.4747; 0.9951 0.6671 0.7226; 0.1587 0.9191 0.7219; 0.3285 0.1708 0.2221; 0.4990 0.4092 0.2286; 0.5052 0.2473 0.4729; 0.3309 0.4962 0.9748; 0.5034 0.7440 0.9709; 0.5016 0.9212 0.2236; 0.5046 0.7505 0.4753; 0.5058 0.9166 0.7224; 0.8369 0.2503 0.9755; 0.6682 0.1620 0.2262; 0.8326 0.2484 0.4707; 0.6732 0.1619 0.7215; 0.8362 0.7503 0.9713; 0.8395 0.9209 0.2228; 0.6716 0.4988 0.4705; 0.8385 0.9183 0.7227", "Ga": "0.1572 0.2493 0.4710; 0.1565 0.4164 0.7236; 0.0021 0.6697 0.2223; 0.6723 0.9989 0.4726; 0.8379 0.4135 0.7202; 0.6722 0.5031 0.9759; 0.8361 0.7514 0.4729; 0.6769 0.6719 0.7210", "Sc": "0.1580 0.7509 0.9726; 0.3312 0.9994 0.9740; 0.5040 0.2516 0.9781; 0.3329 0.9976 0.4718; 0.3260 0.1702 0.7226; 0.5094 0.4170 0.7219; 0.3335 0.6652 0.2238; 0.3292 0.4933 0.4720; 0.3322 0.6710 0.7222; 0.6736 0.9947 0.9733; 0.8352 0.4128 0.2245; 0.6704 0.6699 0.2243", "N": "0.0004 0.0039 0.2247; 0.1608 0.2481 0.2158; 0.9939 0.1633 0.4732; 0.1487 0.4126 0.4623; 0.9984 0.0047 0.7217; 0.1458 0.2539 0.7321; 0.9960 0.1688 0.9739; 0.1635 0.4186 0.9825; 0.0108 0.5061 0.2229; 0.1608 0.7613 0.2250; 0.0013 0.6638 0.4818; 0.1520 0.9138 0.4725; 0.9972 0.5042 0.7221; 0.1516 0.7574 0.7226; 0.9863 0.6569 0.9633; 0.1525 0.9252 0.9738; 0.3326 0.0035 0.2249; 0.5009 0.2439 0.2268; 0.3329 0.1791 0.4714; 0.5134 0.4092 0.4750; 0.3325 0.9877 0.7213; 0.5132 0.2402 0.7231; 0.3195 0.1764 0.9742; 0.5011 0.4279 0.9754; 0.3335 0.4833 0.2253; 0.4995 0.7626 0.2271; 0.3316 0.6777 0.4745; 0.5115 0.9119 0.4749; 0.3237 0.4929 0.7227; 0.5128 0.7549 0.7193; 0.3417 0.6595 0.9733; 0.5003 0.9027 0.9713; 0.6693 0.9979 0.2212; 0.8334 0.2361 0.2287; 0.6683 0.1658 0.4710; 0.8349 0.4140 0.4693; 0.6722 0.9984 0.7254; 0.8314 0.2472 0.7177; 0.6812 0.1697 0.9765; 0.8376 0.4130 0.9757; 0.6550 0.4932 0.2334; 0.8455 0.7606 0.2173; 0.6678 0.6651 0.4700; 0.8384 0.9179 0.4730; 0.6828 0.5081 0.7137; 0.8393 0.7569 0.7270; 0.6709 0.6701 0.9759; 0.8500 0.9106 0.9728"}}, "run_times": ["one route's r²SCAN+rVV10 relaxations and elastic bands in our DFT code, with starts and steps from PET-MAD (96 atoms): 411 s on 8 vCPUs (AMD EPYC).", "a search for paths with PET-MAD, and its r²SCAN+rVV10 saddles in our DFT code, 2 runs (96 atoms): 2,485 to 9,694 s each on 16 vCPUs (AMD EPYC, Intel Xeon).", "r²SCAN+rVV10 single points in our DFT code, with a search for lower electronic states and Bader charges (96 atoms): 851 s on 8 vCPUs (Intel Xeon).", "the phases, bands and saddle relaxed again in r²SCAN, in our DFT code, with steps from PET-MAD (96 atoms): 750 s on 8 vCPUs (Intel Xeon).", "r²SCAN single points in our DFT code, with a search for lower electronic states (96 atoms): 162 s on 8 vCPUs (AMD EPYC).", "the phases, bands and saddle relaxed again in PBEsol, in our DFT code, with steps from PET-MAD (96 atoms): 417 s on 8 vCPUs (AMD EPYC).", "PBEsol single points in our DFT code, with a search for lower electronic states (96 atoms): 44 s on 8 vCPUs (AMD EPYC).", "the phases, bands and saddle relaxed again in LDA, in our DFT code, with steps from PET-MAD (96 atoms): 729 s on 8 vCPUs (Intel Xeon).", "LDA single points in our DFT code, with a search for lower electronic states (96 atoms): 79 s on 8 vCPUs (Intel Xeon).", "HSE06 single points in our DFT code, with a search for lower electronic states (96 atoms): 26 s on one H100.", "r²SCAN+rVV10 single points in our DFT code, with a search for lower electronic states and Berry phases (96 atoms): 578 s on 8 vCPUs (AMD EPYC).", "r²SCAN single points in our DFT code, with a search for lower electronic states and Berry phases (96 atoms): 379 s on 8 vCPUs (AMD EPYC).", "PBEsol single points in our DFT code, with a search for lower electronic states and Berry phases (96 atoms): 257 s on 8 vCPUs (Intel Xeon).", "LDA single points in our DFT code, with a search for lower electronic states and Berry phases (96 atoms): 78 s on 8 vCPUs (AMD EPYC)."]}